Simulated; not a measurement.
{"formula": "CsTl2MgF5", "space_group": "Immm", "property": "spin–orbit splittings at the band edges", "method": {"name": "r²SCAN with spin–orbit coupling", "program": "dft", "known_error": "In our tests on 11 semiconductors with no atom heavier than tellurium, r²SCAN's split-off energies were typically 5% under the measured ones (in Carrier and Wei, arXiv:cond-mat/0403409), while its gaps are usually too narrow, and its spin splittings have had only one test against measurement (Sakano et al., arXiv:1205.3005)."}, "notes": ["The bands, and so the gap, were made self-consistent with spin–orbit coupling, with no atom moved.", "The crystal has an inversion, which with time reversal keeps every level twofold, so no band's spins are split.", "Coordinates of k are in the reciprocal axes of the conventional cell.", "The remaining notes are on the crystal's structure and ground state.", "Without spin–orbit coupling, the gap in r²SCAN of a halide of Tl or Pb is typically about 10% too narrow.", "With spin–orbit coupling a gap in r²SCAN is usually too narrow, so it needn't be nearer the real one than the gap without."], "values": {"r²SCAN_gap_without_the_coupling_eV": 4.18, "r²SCAN_gap_with_the_coupling_eV": 4.02, "valence_top_at": "near k = (0.39, 0, 0)", "conduction_bottom_at": "zone-boundary point k = (0.5, 0.5, 0)", "valence_spin_splitting_meV": 0, "valence_spin_splitting_coefficient_α_eV_Å": 0, "conduction_spin_splitting_meV": 0, "conduction_spin_splitting_coefficient_α_eV_Å": 0}, "structure": {"cell": {"a": 3.974, "b": 6.559, "c": 13.038}, "sites": [["Cs", "2a", 0, 0, 0], ["Tl", "4j", 0.5, 0, 0.2901], ["Mg", "2c", 0.5, 0.5, 0], ["F", "2d", 0.5, 0, 0.5], ["F", "8l", 0, 0.2091, 0.3888]], "relaxed_in": "r²SCAN", "starting_structure": "a calculated one from the Alexandria database"}, "ground_state": {"method": "r²SCAN", "program": "dft", "energy_above_hull_meV_per_atom": 6, "magnetic_order": "none"}, "notes_on_the_results": {"notes": ["Without the coupling, neither edge is a threefold level that lies clear of the other bands, so no split-off energy is given."]}, "run_times": {"this_property": ["r²SCAN+SOC single point with band energies (9 atoms, 48 k-points, with a search for the band edges over many further k-points): 12 s on 16 vCPUs (Intel Xeon)."]}}